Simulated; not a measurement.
{"formula": "C12H12BiI3N2", "space_group": "P-1", "property": "relaxed structure and formation energy", "method": {"name": "r²SCAN+rVV10", "program": "our DFT code", "known_error": "On molecular and organic crystals with hydrogen in our tests, none with a Hubbard U, it put 14 formation energies 0.1 eV per atom below their measured enthalpies, and made volumes 5% too small, on average. Its competing phases and elements may have used any of our builds. Put on one zero, their energies agreed within 0.13 meV per atom in nine of ten, but about one magnetic run in fifty ended in another state."}, "notes": ["The values with spin–orbit coupling rest on a further run, with no atom moved. All the others leave it out. In our tests on six compounds, our DFT code and VASP differed by 0.01 eV per atom on average in the coupling's effect on the formation energy.", "The hull is built from a list of measured and predicted phases of these elements, in the same method. Most of those were relaxed by a learned potential and then loosely by DFT, which in a few left the potential's cell as it was.", "Without spin–orbit coupling, which lowers free atoms of Tl, Pb, Bi and Po, the cohesive energy is too high.", "The formation energy leaves out zero-point energy, which matters with so much hydrogen.", "An organic compound can lie far above the hull and still keep, since its bonds change only over high barriers.", "The groups are judged by their atoms' distances, and leave out bonds to metals.", "A label such as N1 counts that element's sites, in the structure's order.", "Our list of phases has no other structure of this formula, so none was compared.", "Without spin–orbit coupling, the gap in r²SCAN+rVV10 of a compound of Pb, Bi or Po can be far wider than the real one, as it is in PbTe and Bi₂Te₃.", "With spin–orbit coupling a gap in r²SCAN+rVV10 is usually too narrow, so it needn't be nearer the real one than the gap without."], "caution": "Some of these results are doubtful; see the notes after them.", "values": {"formation_energy_eV_per_atom": -0.096, "energy_above_hull_meV_per_atom": 170, "cohesive_energy_eV_per_atom": 4.66, "band_gap_eV": 2.67, "gap_is_direct": true, "least_direct_gap_eV": 2.67, "density_g_per_cm3": 2.98, "volume_Å3_per_atom": 14.36, "magnetic_order": "none", "formation_energy_with_spin_orbit_eV_per_atom": -0.084, "band_gap_with_spin_orbit_eV": 2.26, "least_direct_gap_with_spin_orbit_eV": 2.3, "covalent_groups_of_non_metals_per_formula_unit": {"C12H12N2": 1}, "dimensions_of_bonding": 1, "is_polar": false, "nearest_neighbours_Å": {"H–C": 1.08, "N–C": 1.34, "C–C": 1.38, "N–Bi": 2.54, "H–I": 2.91, "Bi–I": 2.92}, "neighbours": {"N1 and N2": "2 C at 1.34 Å (118 to 119° apart) and 1 Bi at 2.54 Å", "H1, H2, H3, H4, H5, H6, H7, H8, H9, H10, H11 and H12": "1 C at 1.08 to 1.10 Å", "C1, C3, C4 and C8": "1 H at 1.08 to 1.09 Å, 1 N at 1.34 Å and 1 C at 1.38 Å (N–C–C 122 to 123°)", "C2, C6, C7 and C12": "1 H at 1.08 Å and 2 C at 1.38 to 1.40 Å (C–C–C 120°)", "C5 and C11": "3 C at 1.39 to 1.50 Å", "C9 and C10": "2 H at 1.09 to 1.10 Å (108° apart) and 2 C at 1.50 to 1.55 Å (C–C–C 109 to 112°)", "Bi": "2 N at 2.54 Å (179° apart) and 4 I at 2.92 to 3.25 Å [BiN₂I₄ octahedron, uneven bonds, angles 86 to 96°]", "I1": "1 Bi at 2.93 Å", "I2": "1 H at 3.05 Å (bonded to another atom) and 2 Bi at 3.22 and 3.25 Å (Bi–I–Bi 90°)", "I3": "2 H at 2.91 and 2.97 Å (bonded to other atoms) and 1 Bi at 2.92 Å"}, "shortest_distances_of_other_pairs_Å": {"C–Bi": 3.41}, "lowest_mixture_of_other_formulas": [{"formula": "NH4I", "space_group": "P4/nmm", "share_of_atoms": 0.4, "formation_energy_eV_per_atom": -0.499, "structure_is_from": "the Materials Project"}, {"formula": "C", "share_of_atoms": 0.367}, {"formula": "CH4", "space_group": "I-43m", "share_of_atoms": 0.167, "formation_energy_eV_per_atom": -0.258, "structure_is_from": "the Materials Project"}, {"formula": "BiI3", "space_group": "R-3", "share_of_atoms": 0.044, "formation_energy_eV_per_atom": -0.513, "structure_is_from": "the Materials Project"}, {"formula": "Bi", "share_of_atoms": 0.022}], "energy_above_that_mixture_meV_per_atom": 170}, "structure": {"cell": {"a": 9.194, "b": 9.843, "c": 10.822, "alpha": 67.88, "beta": 71.73, "gamma": 83.58}, "sites": [["N", "2i", 0.1224, 0.142, 0.1962], ["N", "2i", 0.2683, 0.2307, 0.7271], ["H", "2i", 0.0062, 0.6812, 0.8864], ["H", "2i", 0.1146, 0.4013, 0.6969], ["H", "2i", 0.1709, 0.5054, 0.0928], ["H", "2i", 0.2626, 0.9789, 0.2807], ["H", "2i", 0.2952, 0.5885, 0.6666], ["H", "2i", 0.2907, 0.4943, 0.3553], ["H", "2i", 0.3671, 0.7502, 0.2788], ["H", "2i", 0.4233, 0.5581, 0.0999], ["H", "2i", 0.4368, 0.0747, 0.7519], ["H", "2i", 0.4221, 0.3502, 0.3933], ["H", "2i", 0.4467, 0.5871, 0.8604], ["H", "2i", 0.4511, 0.1507, 0.2663], ["C", "2i", 0.0975, 0.2865, 0.145], ["C", "2i", 0.1965, 0.3895, 0.1336], ["C", "2i", 0.23, 0.3717, 0.7035], ["C", "2i", 0.248, 0.0966, 0.2374], ["C", "2i", 0.3272, 0.3432, 0.1774], ["C", "2i", 0.3317, 0.4756, 0.686], ["C", "2i", 0.3522, 0.1928, 0.2294], ["C", "2i", 0.4105, 0.1896, 0.7332], ["C", "2i", 0.4081, 0.459, 0.3187], ["C", "2i", 0.4353, 0.4487, 0.174], ["C", "2i", 0.4802, 0.4341, 0.6925], ["C", "2i", 0.4814, 0.7128, 0.2835], ["Bi", "2i", 0.0714, 0.0459, 0.7656], ["I", "2i", 0.0173, 0.7321, 0.4686], ["I", "2i", 0.1935, 0.8338, 0.0251], ["I", "2i", 0.3007, 0.9038, 0.599]], "relaxed_in": "r²SCAN+rVV10", "before_relaxation": {"source": "a measured one from the Crystallography Open Database", "space_group": "P-1", "cell": {"a": 9.217, "b": 9.864, "c": 11.062, "alpha": 66.72, "beta": 73.1, "gamma": 84.01}, "sites": [["N", "2i", 0.1231, 0.1319, 0.1976], ["N", "2i", 0.2613, 0.245, 0.7278], ["H", "2i", 0.0048, 0.6931, 0.8516], ["H", "2i", 0.1289, 0.4175, 0.6859], ["H", "2i", 0.1594, 0.4756, 0.1368], ["H", "2i", 0.2844, 0.9888, 0.2419], ["H", "2i", 0.3003, 0.5904, 0.6565], ["H", "2i", 0.3128, 0.4732, 0.3498], ["H", "2i", 0.3965, 0.7307, 0.2623], ["H", "2i", 0.4216, 0.539, 0.1105], ["H", "2i", 0.4251, 0.1025, 0.7644], ["H", "2i", 0.4335, 0.3434, 0.3804], ["H", "2i", 0.4573, 0.5899, 0.8593], ["H", "2i", 0.4605, 0.152, 0.2208], ["C", "2i", 0.0903, 0.2739, 0.1659], ["C", "2i", 0.1886, 0.3754, 0.1574], ["C", "2i", 0.227, 0.3863, 0.6966], ["C", "2i", 0.2589, 0.0901, 0.2185], ["C", "2i", 0.3288, 0.3322, 0.1786], ["C", "2i", 0.3291, 0.49, 0.6791], ["C", "2i", 0.3639, 0.1865, 0.2079], ["C", "2i", 0.399, 0.2036, 0.7423], ["C", "2i", 0.4174, 0.4431, 0.3153], ["C", "2i", 0.4374, 0.4389, 0.1751], ["C", "2i", 0.4711, 0.4495, 0.6939], ["C", "2i", 0.4939, 0.6972, 0.2737], ["Bi", "2i", 0.0668, 0.0559, 0.7668], ["I", "2i", 0.0357, 0.7278, 0.4568], ["I", "2i", 0.1856, 0.8254, 0.0236], ["I", "2i", 0.2926, 0.9348, 0.5969]]}}, "measured": ["Measured at 100 K: a = 9.217 Å, b = 9.864 Å, c = 11.062 Å, α = 66.72°, β = 73.10° and γ = 84.01° (Sorg et al., Dalton transactions, 2020; COD 7703803). The relaxed volume is 2.5% smaller. In the measured cell, the relaxed fractional coordinates put every atom but H within 0.30 Å of its measured place, and every H within 0.48 Å. A measured place of H is often rough, above all where it was found with X-rays, which hardly see H and put it too near the atom that it is bonded to."], "notes_on_the_results": {"notes": ["DFT reaches this structure both by itself and after a learned potential has taken the relaxation's first steps. No distortion of lower symmetry was looked for, except any that an order of spins or orbitals brings, so the crystal may be unstable against one.", "Through its 2 N and 4 I, Bi shares an edge with 1 Bi. That count leaves out C.", "The strongest bonds, judged by their lengths, form chains, and the shortest contact between those is H–H at 2.35 Å. Between atoms other than H it is C–C at 3.70 Å.", "The formation energy is relative to N₂ molecules, H₂ molecules, graphite, rhombohedral Bi and solid I₂.", "No moments survive from a start with parallel spins.", "The band gap is direct, at the zone-boundary point k = (0.5, −0.5, 0). Here k is in the reciprocal axes of the conventional cell.", "Its band edges weren't searched for again with spin–orbit coupling, so its gap with that may be too wide."]}, "run_times": {"relaxation_and_ground_state": ["The learned potential PET-MAD, first guess at the structure, which DFT may not use (60 atoms): 27 s on 4 vCPUs (Intel Xeon).", "Our DFT code, r²SCAN+rVV10 single point, 3 runs (60 atoms): from 11 s (8 k-points) to 23 s (12 k-points, spin-polarised) on 16 vCPUs (AMD EPYC), summing to 54 s.", "Our DFT code, r²SCAN+rVV10 relaxation, 4 runs (60 atoms): from 17 s (12 k-points, 2 steps) to 56 s (12 k-points, 15 steps) on 16 vCPUs (AMD EPYC), summing to 2.4 min.", "Our DFT code, r²SCAN+rVV10 single point with band energies, 2 runs (60 atoms, 12 k-points): 27 s (bands at 38 k-points) and 45 s (bands at 68 k-points) on 16 vCPUs (AMD EPYC).", "Our DFT code, r²SCAN+rVV10+SOC single point with band energies (60 atoms, 8 k-points, bands at 11 k-points): 38 s on 16 vCPUs (AMD EPYC).", "Together these used 84 vCPU-minutes."]}}